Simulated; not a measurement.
{"formula": "TaAu4", "space_group": "I4/mmm", "property": "electric field gradients and quadrupole couplings", "method": {"name": "r²SCAN", "program": "dft", "known_error": "These runs use's own PAW data, which differ from the ground state's."}, "notes": ["The gradients are for atoms at rest. Vzz is the tensor's principal value of largest size. A coupling is the size of eQVzz/h, for the isotope's tabulated quadrupole moment Q (Stone, IAEA, INDC(NDS)-0833, 2021). A site's number counts its element's sites in the structure's order.", "Spin–orbit coupling is left out, which can move the gradients at and beside Ta and Au. In our tests it moved some heavy elements' by next to nothing, and Bi's in Bi₂Se₃ by over half."], "caution": "Some of these results are doubtful; see the notes after them.", "values": {"sites": {"Ta": {"Vzz_1e21_V_per_m2": 12.5, "asymmetry": 0.0, "isotope": "181Ta", "quadrupole_coupling_size_MHz": 957, "highest_NQR_line_MHz": 205}, "Au1": {"Vzz_1e21_V_per_m2": 3.6, "asymmetry": 0.0, "Vzz_axis": "along c", "isotope": "197Au", "quadrupole_coupling_size_MHz": 47.6, "highest_NQR_line_MHz": 23.8}, "Au2": {"Vzz_1e21_V_per_m2": -8.98, "asymmetry": 0.0, "Vzz_axis": "along c", "isotope": "197Au", "quadrupole_coupling_size_MHz": 119, "highest_NQR_line_MHz": 59.4}}}, "structure": {"cell": {"a": 2.927, "c": 20.383}, "sites": [["Ta", "2a", 0, 0, 0], ["Au", "4e", 0, 0, 0.1993], ["Au", "4e", 0, 0, 0.4035]], "relaxed_in": "r²SCAN", "starting_structure": "a calculated one from the Alexandria database"}, "ground_state": {"method": "r²SCAN", "program": "dft", "energy_above_hull_meV_per_atom": 0, "magnetic_order": "none"}, "notes_on_the_results": {"notes": ["At Au1, a coarser mesh of k-points changes the gradient by 10%.", "By Löwdin's projections in the DFT code, Au1's d orbitals hold 9.78 electrons, and dxy + dx²−y² − (dxz + dyz)/2 − dz² is 0.00, with z along the axis of Vzz; Au2's d orbitals hold 9.60 electrons, and dxy + dx²−y² − (dxz + dyz)/2 − dz² is +0.04, with z along the axis of Vzz. These counts move charge from anions to cations, so they compare only between sites with like neighbours, and to about 0.03 electron. A positive imbalance makes Vzz more positive, but uneven p orbitals, which aren't counted, often outweigh it.", "The gradient at Au1 and Au2 is less sure than the known error says. Those of linear gold(I) were 11 to 38% too small, and those of square-planar gold(III) up to 1.9 mm/s off, most of all where the measured one is near zero.", "At Ta, a coarser mesh of k-points may change the gradient by up to a quarter, or by 0.04 × 10²¹ V/m² where it is small."]}, "run_times": {"this_property": ["r²SCAN single point with electric field gradients (5 atoms, 4,608 k-points): 1.7 min on 4 vCPUs (Intel Xeon).", "r²SCAN single point with electric field gradients on a coarser k-mesh as a check (5 atoms, 2,048 k-points): 60 s on 4 vCPUs (Intel Xeon).", "r²SCAN single point (5 atoms, 1,152 k-points): 14 s on 4 vCPUs (AMD EPYC).", "Together these used 12 vCPU-minutes."]}}